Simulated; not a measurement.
{"formula": "NaAlVCl6", "space_group": "P-31c", "property": "Bader charges", "method": {"name": "r²SCAN+U (U = 1 eV on V), with Bader's analysis of the density", "program": "our DFT code", "known_error": "In our tests on over 100 crystals, our DFT code's and VASP's mean charges of an element differed by 0.01 e in the median, and by about 0.3 e at most, in perchlorates, where our DFT code's match a calculation with all the electrons."}, "notes": ["A Bader charge is not an oxidation state: in a salt it's usually smaller, and in an alloy it also counts how the atoms share the space.", "Our own script averages the atoms' charges, and gives any maximum of the density on a bond between two like atoms of a non-metal or metalloid to those atoms.", "The remaining notes are on the crystal's structure and ground state.", "In our tests on five chlorides and bromides, the gap in r²SCAN with a U was up to 1.5 eV too narrow.", "r²SCAN+U can choose the wrong magnetic order, or give one to a crystal that really has none."], "structure": {"cell": {"a": 6.246, "c": 12.148}, "sites": [["Na", "2b", 0, 0, 0], ["Al", "2c", "1/3", "2/3", 0.25], ["V", "2d", "2/3", "1/3", 0.25], ["Cl", "12i", 0.0188, 0.3702, 0.1393]], "relaxed_in": "r²SCAN+U (U = 1 eV on V)", "starting_structure": "a calculated one from the Alexandria database"}, "values": {"mean_charges_e": {"Na": 0.9, "Al": 2.47, "V": 1.45, "Cl": -0.8}, "mean_basin_volumes_Å3": {"Na": 9.6, "Al": 4.2, "V": 11.4, "Cl": 29.9}}, "ground_state": {"method": "r²SCAN+U", "program": "our DFT code", "energy_above_hull_meV_per_atom": 26, "magnetic_order": "antiferromagnetic"}, "run_times": {"this_property": ["Our DFT code, r²SCAN+U single point with Bader charges (36 atoms, 54 k-points, spin-polarised): 52 s on 16 vCPUs (Intel Xeon)."]}}